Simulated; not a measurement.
{"property": "capture of carriers at a defect's level", "host": "4H-SiC", "formula": "SiC", "space_group": "P6_3mc", "defect": "B on a site of Si next to Mg on a site of Si", "symbol": "B_Si–Mg_Si", "level": "(-1/-2)", "lies_on": "the quasi-cubic site of Si and the quasi-cubic site of Si", "series": ["Capture at the levels of B_Si–Mg_Si in 4H-SiC", "Capture at the (-1/-2) level of B_Si in 4H-SiC, alone and with a neighbouring defect", "Capture at the (-1/-2) level of Mg_Si in 4H-SiC, alone and with a neighbouring defect"], "method": "Every value is calculated by DFT, and not measured, in our plane-wave PAW DFT code. Each is under its method's name: the screened hybrid HSE06; DD-r²SCAN, which is r²SCAN with a share of 1/ε∞ = 0.151 of unscreened exact exchange; the middle-range hybrid HISS; or plain r²SCAN, whose gap is too narrow. The cell has 160 sites, on r²SCAN's lattice, with a shifted 2×2×2 k-mesh and smooth cutoffs centred on 390 eV (HSE06, DD-r²SCAN, HISS and r²SCAN). Each charge's start came from a search of many sites, shapes and spins in r²SCAN and HSE06, on an earlier build. HSE06 relaxed those starts. To find two states that a downhill path joins, one charge's structure is then given the other charge and relaxed. Each method relaxed both states at those spins, and followed each along the line through the minima, with closed shells kept unpolarised. Lower electronic states were searched for at both minima's structures, and not at the other points. The points take a looser SCF tolerance than the default, which moved a test's energy by under 0.2 meV. Where the carrier leaves its orbital on the defect, the difference of the two curves is extended as a straight line. Levels have Kumagai and Oba's correction (Phys. Rev. B 89, 195205), and count from that method's own band edges. The ions beyond the cell are added, as a second vibration that a point charge displaces, to the relaxation energies, Huang–Rhys factors, light, barriers and cross-sections. Cross-sections follow Alkauskas, Yan and Van de Walle (Phys. Rev. B 90, 075202), on each method's anharmonic curves. All take HSE06's electron–phonon coupling with the bands within 26 meV of the edge, uncorrected for the cell's charge, and a point charge's Sommerfeld factor at HSE06's harmonic mean mass. That analysis is by our own code. There is no spin–orbit coupling, dispersion term, vibrational entropy or narrowing of the gap by vibrations.", "lab_check": {"result": "This kind missed most of the marks that were set before it was compared with measurements. Only its levels passed. The figures are HSE06's, mostly for Si, Ge and GaN, and no gate oxide or silicon nitride was checked.", "levels": "Passed in HSE06 and DD-r²SCAN, and missed in the other two. 55 of 57 were found, and missed by 0.13 eV on average (10% of the gap), and by up to 0.67. DD-r²SCAN's missed by 0.13, HISS's by 0.18 and r²SCAN's by 0.28. Differences within a host missed by 0.14 eV, which is 90% of their mean size, though those over 0.2 eV had the right sign in 93% of pairs. The only three in oxides (Ga₂O₃ and ZnO) were all about 0.4 eV too shallow (34 to 71% of their depth). HSE06's gaps of GaN and AlN are 8% too narrow, and the other hybrids' 5 to 16% too wide. Oxides' gaps may be further off.", "relaxation_energies": "Missed. 20 were too large by 0.17 eV on average (53% of the measured mean), as an offset and not a factor, and the other hybrids' were larger still. In GaN about 0.07 eV of that comes from how the measured ones are defined. Changes within a host were good to 28%, and those over 0.1 eV had the right sign in 96% of pairs. Ten phonon energies were 37% too low, largely as they leave out the ions beyond the cell.", "light": "Missed. All 16 energies were too low, by 0.45 eV on average (17%; DD-r²SCAN's missed by 12% and HISS's by 11%) and by up to 1.3 in ZnO, though changes over 0.2 eV within a host all had the right sign. Ten widths in GaN were within 11% on average, but their order was unreliable.", "cross_sections": "Missed badly. 30 of 44 got a value. The 16 that release under three times their relaxation energy were off by a median factor of 10, and by up to 10⁵. The other 14 were off by a median factor of about 6,000, and by up to 10¹⁰ or more, nearly all too low, as were all 7 at attractive centres.", "barriers": "Missed. The cross-sections' own had a value for only 11, which missed by 0.02 eV on average, or as much as their size. Of the 16 classical barriers on the curves, 8 were under 0.1 eV, and the rest were 0.12 to 2.3 eV. So a high barrier or a small cross-section here doesn't show that the real capture is slow."}, "known_error": "A random sample, of 69 levels of 25 defects, was repeated in HSE06 in a cell about twice as large, at one k-point. In gaps over 2 eV the levels moved by 0.3% of the gap on average, the relaxation energies by 1.5% of their mean and the barriers by 5% of theirs. In narrower gaps those were 1.3%, 7% and 27%, the last mostly in a few cases. Cross-sections typically moved under twofold, but at worst by over 10⁵ (in Ge). By the later, fuller set of those repeats, about one in nine distances between the minima, and one in seven Huang–Rhys factors, moved by 10% or more. Searching 26 crossings in all coordinates changed their barriers by about 20% of their mean, and lowered 5 by over 0.1 eV. In a small cell, VASP's HSE06 repeated 172 sums of the two relaxation energies to 0.3% of their mean in the wider gaps, and to 0.5% in the narrower. In one more it ended in another electronic state, and was 55% higher. A barrier that rests on an extended curve is rough. Searching 61 defects again, with three times the random moves, found a lower state at 7 of their 183 stable charges (4%).", "definitions": "Q is the mass-weighted distance along the straight line from the higher charge's minimum (x = 0) to the lower's (x = 1). A charge's relaxation energy is its energy at the other's structure above its own minimum. Its phonon energy is from the cell's curvature along Q about that minimum, and its Huang–Rhys factor counts the phonons in its relaxation. A barrier on the curves is the least classical energy at which the two states meet, with the carrier at its band's edge. Tunnelling or a crossing off the line can make a real activation energy far lower, and a repulsive centre's field adds to it. Marcus's is (released − λ)²/4λ, for the mean relaxation energy λ, where the two are within twofold. A capture is inverted if it releases more than the final charge's relaxation energy. Light's energies are vertical ones, between the level and that band's edge. They're given where they lie in the gap and both charges keep the carrier on the defect, and don't show that it glows. A width is at half height, for a Gaussian. It takes one vibration along the line for all those in the cell, and so is narrower than they would give wherever soft and stiff ones both take part. A cross-section is for direct capture by many phonons alone, into one final structure, and is the coefficient over √(3kT/m), with the density-of-states mass. It leaves out capture through excited or hydrogen-like states, other vibrations, Auger capture and light, so a real one can be far larger. The carrier is taken to be in its band, though many oxides trap holes by themselves. A host's atom between the sites, with an empty site beside it, has sometimes just swung aside by about 1 Å, with its bonds whole. A small v is a vacancy.", "notes_with_values_in_HSE06_unless_they_name_another_method": ["Some of these results are doubtful; see the notes after them."], "band_gap_eV": {"HSE06": 3.14, "DD-r²SCAN": 3.5, "HISS": 3.68, "r²SCAN": 2.61}, "level_above_valence_band_eV": {"HSE06": 1.05, "DD-r²SCAN": 1.2, "HISS": 1.3, "r²SCAN": 0.78}, "distance_between_the_minima_u½Å": {"HSE06": 0.75, "DD-r²SCAN": 0.77, "HISS": 0.85, "r²SCAN": 0.62}, "longest_move_of_an_atom_Å": {"HSE06": 0.06, "DD-r²SCAN": 0.07, "HISS": 0.07, "r²SCAN": 0.05}, "part_of_each_relaxation_energy_from_ions_beyond_the_cell_eV": 0.09, "states": [{"charge": -1, "net_spin_μB": 2, "structure_in_HSE06": "One B lies on a 4-fold site of Si, with 4 C at 1.67 to 1.79 Å. One Mg lies on a 4-fold site of Si, with 4 C at 2.08 to 2.17 Å. Those two atoms are 3.04 Å apart.", "relaxation_energy_eV": {"HSE06": 0.31, "DD-r²SCAN": 0.33, "HISS": 0.42, "r²SCAN": 0.2}, "phonon_energy_meV": {"HSE06": 59, "DD-r²SCAN": 60, "HISS": 63, "r²SCAN": 55}, "Huang_Rhys_factor": {"HSE06": 4.5, "DD-r²SCAN": 4.8, "HISS": 6.0, "r²SCAN": 2.8}}, {"charge": -2, "net_spin_μB": 1, "structure_in_HSE06": "One B lies on a 4-fold site of Si, with 4 C at 1.67 to 1.79 Å. One Mg lies on a 4-fold site of Si, with 4 C at 2.07 to 2.20 Å. Those two atoms are 3.07 Å apart.", "relaxation_energy_eV": {"HSE06": 0.37, "DD-r²SCAN": 0.4, "HISS": 0.48, "r²SCAN": 0.28}, "phonon_energy_meV": {"HSE06": 66, "DD-r²SCAN": 67, "HISS": 69, "r²SCAN": 65}, "Huang_Rhys_factor": {"HSE06": 4.9, "DD-r²SCAN": 5.3, "HISS": 6.4, "r²SCAN": 3.6}}], "electron_capture": {"reaction": "B_Si–Mg_Si(-1) + e⁻ → B_Si–Mg_Si(-2)", "centre": "repulsive", "energy_released_eV": {"HSE06": 2.09, "DD-r²SCAN": 2.3, "HISS": 2.38, "r²SCAN": 1.83}, "barrier_rests_on_an_extended_curve_in": "HSE06, DD-r²SCAN, HISS and r²SCAN", "Marcus's_barrier_eV": {"HSE06": 2.26, "DD-r²SCAN": "over 2.5", "HISS": 2.06, "r²SCAN": "over 2.5"}, "emitted_light_eV": {"HSE06": 1.72, "DD-r²SCAN": 1.9, "HISS": 1.9, "r²SCAN": 1.55}, "its_width_at_0_K_eV": {"HSE06": 0.4, "DD-r²SCAN": 0.42, "HISS": 0.46, "r²SCAN": 0.36}, "absorbed_light_that_frees_the_carrier_eV": {"HSE06": 2.4, "DD-r²SCAN": 2.63, "HISS": 2.81, "r²SCAN": 2.03}, "doubts_on_the_cross_section": "In HSE06 the capture releases over three times its relaxation energy, where one vibration gives far too little, and other routes usually take over.", "direct_multiphonon_cross_section_at_300_K_cm²": {"HSE06": "under 1e-24", "DD-r²SCAN": "under 1e-24", "HISS": "under 1e-24", "r²SCAN": "under 1e-24"}, "in_HSE06": {"coupling_eV_per_u½Å": 0.016, "coupling_taken_at": "B_Si–Mg_Si(-2)", "Sommerfeld_factor_at_300_K": 0.014}}, "hole_capture": {"reaction": "B_Si–Mg_Si(-2) + h⁺ → B_Si–Mg_Si(-1)", "centre": "attractive", "energy_released_eV": {"HSE06": 1.05, "DD-r²SCAN": 1.2, "HISS": 1.3, "r²SCAN": 0.78}, "barrier_rests_on_an_extended_curve_in": "HSE06, DD-r²SCAN, HISS and r²SCAN", "Marcus's_barrier_eV": {"HSE06": 0.38, "DD-r²SCAN": 0.48, "HISS": 0.4, "r²SCAN": 0.31}, "emitted_light_eV": {"HSE06": 0.74, "DD-r²SCAN": 0.87, "HISS": 0.88, "r²SCAN": 0.58}, "its_width_at_0_K_eV": {"HSE06": 0.34, "DD-r²SCAN": 0.35, "HISS": 0.4, "r²SCAN": 0.27}, "absorbed_light_that_frees_the_carrier_eV": {"HSE06": 1.42, "DD-r²SCAN": 1.6, "HISS": 1.78, "r²SCAN": 1.06}, "doubts_on_the_cross_section": "In HSE06 the capture releases over three times its relaxation energy, where one vibration gives far too little, and other routes usually take over. An attractive centre often captures much faster through its hydrogen-like states.", "direct_multiphonon_cross_section_at_300_K_cm²": {"HSE06": 1.6e-15, "DD-r²SCAN": 3e-16, "HISS": 1e-15, "r²SCAN": 3.1e-15}, "its_range_among_the_hybrids_in_decades": 0.7, "in_HSE06": {"coupling_eV_per_u½Å": 0.12, "coupling_taken_at": "B_Si–Mg_Si(-1)", "Sommerfeld_factor_at_300_K": 27.0, "coefficient_at_300_K_cm³_per_s": 1.5e-08, "cross_section_cm²": {"150 K": 2.5e-15, "450 K": 1.7e-15}, "its_activation_energy_near_300_K_eV": 0.0}}, "agreement_between_methods": {"the_level_lies": {"in the gap's lower half": "HSE06, DD-r²SCAN, HISS and r²SCAN"}, "the_lower_barrier_on_the_curves_is": {"the hole's": "HSE06, DD-r²SCAN, HISS and r²SCAN"}, "the_electron's_capture_is": {"inverted": "HSE06, DD-r²SCAN, HISS and r²SCAN"}, "the_hole's_capture_is": {"inverted": "HSE06, DD-r²SCAN, HISS and r²SCAN"}, "range_of_λ_among_the_hybrids_as_percent_of_its_mean": 30}, "atoms_in_HSE06": {"orbital_that_takes_the_carrier": "By Löwdin's projections at x = 0.5 and one k-point, which can make like atoms differ, it has 45% on C7 (mostly p), 9% on C6 (mostly p), 6% on C5 (mostly p) and 5% on C9 (mostly p), and 6% on the half of the atoms that is furthest from the defect.", "bonds_and_near_distances_that_change_most_Å_from_-1_to_-2": ["C7–Mg1 2.166 → 2.068", "Si2–C7 1.864 → 1.815", "Si1–C7 1.863 → 1.817", "C1–Mg1 2.162 → 2.201", "Si3–C7 1.853 → 1.815", "Si1–C8 1.879 → 1.903"], "columns": "atom | place at x = 0, in Å from the defect's middle | move to x = 1, in Å | moments at x = 0 and 1, in μB | Bader charges likewise", "nearest_atoms": ["B1 | -1.52 -0.02 0.03 | 0.00 0.00 -0.01 | 0.03 0.03 | 1.76 1.76", "Mg1 | 1.52 0.02 -0.03 | 0.03 -0.04 0.00 | 0.13 0.07 | 1.62 1.63", "C1 | -0.34 0.93 -0.66 | 0.01 0.00 0.00 | 0.47 0.48 | -2.30 -2.29", "C2 | -1.50 -0.01 1.77 | 0.00 0.00 0.00 | 0.01 0.01 | -2.70 -2.70", "C3 | -1.50 -1.67 -0.58 | 0.01 -0.01 0.00 | 0.01 0.01 | -2.69 -2.68", "C4 | -2.96 0.83 -0.59 | 0.00 -0.01 0.00 | 0.08 0.07 | -2.60 -2.61", "C5 | 1.56 -0.02 2.05 | 0.01 0.02 0.01 | 0.07 0.02 | -2.84 -2.88", "C6 | 3.26 0.95 -0.70 | 0.01 0.02 0.00 | 0.07 0.01 | -2.83 -2.89", "C7 | 1.58 -2.03 -0.71 | -0.01 0.06 0.01 | 0.44 0.02 | -2.46 -2.88", "Si1 | -0.02 -2.65 0.02 | 0.05 0.00 -0.04 | 0.04 0.00 | 2.85 2.86", "Si2 | 1.58 -1.81 -2.56 | -0.01 -0.01 0.05 | 0.04 0.00 | 2.85 2.87", "Si3 | 3.15 -2.69 0.02 | -0.06 0.01 -0.03 | 0.04 0.01 | 2.87 2.87", "C8 | 0.04 -2.68 1.90 | 0.00 0.00 -0.01 | 0.00 0.00 | -2.87 -2.86", "C9 | 0.03 -4.45 -0.62 | -0.01 -0.02 0.01 | 0.05 0.00 | -2.81 -2.86"]}, "curves_in_HSE06": {"columns": "x | Q in u½Å | the cell's energy in eV above its own minimum, of B_Si–Mg_Si(-1) | of B_Si–Mg_Si(-2). Brackets mark a point that the curve leaves out, as one charge's electrons are changing their state there or before it, and a dash one that wasn't obtained.", "points": ["-3.34 | -2.50 | 2.588 | –", "-2.44 | -1.82 | 1.394 | –", "-1.59 | -1.19 | 0.600 | (1.478)", "-0.78 | -0.58 | 0.144 | 0.834", "0.00 | 0.00 | 0.000 | 0.278", "0.25 | 0.19 | 0.014 | 0.159", "0.50 | 0.37 | 0.057 | 0.071", "0.75 | 0.56 | 0.127 | 0.018", "1.00 | 0.75 | 0.222 | 0.000", "1.70 | 1.27 | (0.456) | 0.146", "2.41 | 1.80 | – | 0.609", "3.12 | 2.33 | – | 1.409", "3.85 | 2.87 | – | 2.610"]}, "host_crystal": {"primitive_cell_Å": ["3.0779 0.0000 0.0000", "-1.5390 2.6655 0.0000", "0.0000 0.0000 10.0772"], "supercell_matrix": [[0, 4, 0], [2, -1, -1], [-5, -2, 0]], "nearest_image_Å": 12.3, "means_over_directions_in_r²SCAN": {"optical_permittivity": 6.64, "static_permittivity": 10.0, "mean_longitudinal_optical_phonon_meV": 121}, "masses_of_one_band_and_valley_in_HSE06": {"electron": {"density_of_states": 0.35, "harmonic_mean": 0.34}, "hole": {"density_of_states": 1.6, "harmonic_mean": 0.68}}}, "notes_on_the_results": {"notes_with_values_in_HSE06_unless_they_name_another_method": ["In the search for starts B_Si–Mg_Si(-1) had another spin within 0.1 eV, so its spin is undecided."]}, "run_times": ["HSE06 relaxation and search for lower electronic states in our DFT code, 3 runs (160 atoms): 23 to 31 s each on one H100.", "HSE06 in our DFT code: both charges' relaxations, the points of both curves, and the searches for lower electronic states (160 atoms): 207 s on one H100.", "HSE06 relaxation of the perfect supercell, and band edges in the primitive cell, in our DFT code (160 atoms): 12 s on one H200.", "HSE06 electron–phonon couplings with the band edges in our DFT code (160 atoms): 152 s on one H100.", "DD-r²SCAN in our DFT code: both charges' relaxations, the points of both curves, and the searches for lower electronic states (160 atoms): 271 s on one H100.", "DD-r²SCAN relaxation of the perfect supercell, and band edges in the primitive cell, in our DFT code (160 atoms): 15 s on one H100.", "HISS in our DFT code: both charges' relaxations, the points of both curves, and the searches for lower electronic states (160 atoms): 247 s on one H100.", "HISS relaxation of the perfect supercell, and band edges in the primitive cell, in our DFT code (160 atoms): 33 s on one H200.", "r²SCAN in our DFT code: both charges' relaxations, the points of both curves, and the searches for lower electronic states (160 atoms): 1,068 s on 32 vCPUs (AMD EPYC 9755).", "r²SCAN relaxation of the perfect supercell, and band edges in the primitive cell, in our DFT code (160 atoms): 17 s on 32 vCPUs (AMD EPYC)."]}